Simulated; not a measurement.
{"formula": "La2YTe4", "space_group": "Imma", "property": "electric field gradients and quadrupole couplings", "method": {"name": "r²SCAN+rVV10", "program": "dft", "known_error": "In our tests on 74 crystals, 83 quadrupole couplings of various elements lay typically 10% from the measured ones, and within 25% four times in five, though small ones can be far off."}, "notes": ["The gradients are for atoms at rest. Vzz is the tensor's principal value of largest size. A coupling is the size of eQVzz/h, for the isotope's tabulated quadrupole moment Q (Stone, IAEA, INDC(NDS)-0833, 2021). A site's number counts its element's sites in the structure's order.", "Spin–orbit coupling is left out, which can move the gradients at and beside Te. In our tests it moved some heavy elements' by next to nothing, and Bi's in Bi₂Se₃ by over half."], "caution": "Some of these results are doubtful; see the notes after them.", "values": {"sites": {"La1": {"Vzz_1e21_V_per_m2": 3.08, "asymmetry": 0.0, "Vzz_axis": "along c (towards a neighbouring Te)", "isotope": "139La", "quadrupole_coupling_size_MHz": 15.3, "highest_NQR_line_MHz": 3.29}, "La2": {"Vzz_1e21_V_per_m2": -3.65, "asymmetry": 0.11, "Vzz_axis": "towards a neighbouring Te", "isotope": "139La", "quadrupole_coupling_size_MHz": 18.2, "highest_NQR_line_MHz": 3.89}, "Y": {"Vzz_1e21_V_per_m2": -2.68, "asymmetry": 0.04}, "Te1": {"Vzz_1e21_V_per_m2": -6.82, "asymmetry": 0.04}, "Te2": {"Vzz_1e21_V_per_m2": 4.95, "asymmetry": 0.4}}}, "structure": {"cell": {"a": 8.881, "b": 9.009, "c": 12.475}, "sites": [["La", "4a", 0, 0, 0], ["La", "4c", 0.25, 0.25, 0.25], ["Y", "4d", 0.25, 0.25, 0.75], ["Te", "8h", 0, 0.0103, 0.7395], ["Te", "8i", 0.2415, 0.25, 0.5051]], "relaxed_in": "r²SCAN+rVV10", "starting_structure": "a calculated one from the Alexandria database"}, "ground_state": {"method": "r²SCAN+rVV10", "program": "dft", "energy_above_hull_meV_per_atom": 51, "magnetic_order": "none"}, "notes_on_the_results": {"notes": ["At La2, a coarser mesh of k-points changes the gradient by 12%.", "At Y, Te1 and Te2, a coarser mesh of k-points may change the gradient by up to a quarter, or by 0.04 × 10²¹ V/m² where it is small."]}, "run_times": {"this_property": ["r²SCAN+rVV10 single point with electric field gradients, 2 runs (14 atoms): 24 s (192 k-points) and 30 s (7×7×7 k-mesh) on 16 vCPUs."]}}